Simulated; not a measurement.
{"material": "amorphous SiO₂/largely crystalline HfO₂ with an oxide layer of 50% Al and 50% Ce, at 10.9×10¹⁴ cations/cm²", "family": "thinner and thicker dipole layers between amorphous silica and largely crystalline hafnia", "design": {"dopant": "Al", "codopant": "Ce", "share": 50, "cations": 12}, "added_cations_1e14_per_cm2": {"Al": 5.44, "Ce": 5.44}, "method": "Learned potentials made this structure. NEP89 quenched the two films, and PET-MAD relaxed them, and then, with every mass set to 25 u, melted the middle of the stack at 5000 K, held it at 3200 K for 4.5 ps, cooled it to 1400 K in 9 ps and then to 100 K, and relaxed it. r²SCAN at 500 eV (PAW, Γ point, dipole correction) then relaxed it for up to 12 steps, towards 0.12 eV/Å. Atoms tagged 0 stayed where the potentials put them, and those tagged 2 moved as one body. The undoped stacks' and crystalline oxides' values were calculated beforehand in the DFT code, with the same PAW files. A threshold shift is the vacuum step of a blank, which is the same stack with a layer of HfO₂, less this stack's. The blank's layer has as many cations as this one. What HSE06 adds to the blank is taken from a blank with eight. No cell was tested for whether bonds still join the silica to the hafnia.", "check_against_measurements": "At this dose the method failed its check. With La, Al and Y, mean shifts from the blank were 0.37 V off, where predicting no shift gives 0.29, though the three came out in the measured order. From the stack with no layer, which wasn't the check's zero, they were 0.20 V off. The measured values were interpolated or scaled from other doses, and the other elements and quantities are unchecked at this one. Measured with Al alone, in other stacks: +40 mV for each 10¹⁴/cm² (Suarez-Segovia et al., IEEE Electron Device Letters), and +0.12 V for 0.56 nm of its oxide (Zheng et al., IEEE Transactions on Electron Devices, 2022). No measured shift was compared for Ce.", "limits": "There is no silicon channel, gate metal or fixed charge, and the layer was put at the interface by hand. The potentials have no explicit long-range electrostatics. PET-MAD's energies favour large dipoles more than r²SCAN's do, so it probably exaggerates differences between layers. The slab's free faces can set its gap. The melt's height is fixed by an assumed volume for each oxide, which the added thickness mostly repeats.", "note": "This is one small glass. Its step scatters from glass to glass by 0.6 to 1.2 V, depending on the layer, so only the mean of many is a prediction. A state's shares are as the DFT code divides it among the atoms, and another division would give other shares.", "zero_of_the_shifts": "The blank only adds HfO₂ to HfO₂, which should shift nothing, yet its vacuum step lies 0.41 ± 0.05 V from that of the stack with no layer, for an unknown cause. So the zero of these shifts is unsure by about that much, and those from the blank were mostly more negative than the measured ones.", "threshold_shift_of_all_cells_V": {"mean": -0.475, "standard_error": 0.065, "cells": 122, "mean_from_the_stack_with_no_layer": -0.058}, "r2SCAN": {"vacuum_step_hafnia_less_silica_eV": -1.365, "slab_gap_eV": 1.311, "highest_filled_state_shares": {"O": 0.95, "Si": 0.0, "Hf": 0.03, "Al": 0.01, "Ce": 0.01}, "lowest_empty_state_shares": {"O": 0.04, "Si": 0.0, "Hf": 0.0, "Al": 0.0, "Ce": 0.96}, "threshold_shift_V": -0.161, "largest_force_left_eV_per_angstrom": 0.08, "dopants": {"Al": {"effective_coordination_number": 4.13, "oxygen_bond_angstrom": 1.797, "share_of_its_oxygens_on_Si": 0.21, "share_of_its_oxygens_on_Hf": 0.62}, "Ce": {"effective_coordination_number": 4.57, "oxygen_bond_angstrom": 2.21, "share_of_its_oxygens_on_Si": 0.39, "share_of_its_oxygens_on_Hf": 0.35}}, "Si_O_Si_bridges": 41, "oxygens_on_one_Si": 14, "O_O_bonds": 0}, "structure_from_the_learned_potentials": {"cell_angstrom": [10.5, 10.5, 30.0], "elements": "O O Si Si O O O O O Si O O O Si Si Si O O Si O Si O O Si O Si O Si O O O O O O O Si Si O Si O Si Si Si O O O Si Si O Si O O O O Si O O Si O O O O O O Si O O O O O Si O Hf O O O O Hf Hf Hf O O O O O Hf O Hf O Hf O O O O Hf Hf O O Hf O O O Hf Hf Hf O O O O Hf O O Hf O O Hf Hf O O O O O O O O Hf O Hf O O O O Hf O O O Hf Hf O Hf O O Hf O O Al Al Ce Ce O O O O Ce O O O Ce Al O O Ce O O Al Al O O O Ce O Al O O O O O", "tags": "010111000101001111101011001110110110000000100001010000011011101101010011221212221111212121112222121211121222112221121122122111121112122122211212111111111111111111111111111111111", "positions_angstrom": [[4.548, 9.423, 6.168], [0.293, 4.823, 11.37], [1.286, 8.733, 8.777], [0.659, 2.568, 9.606], [0.944, 5.232, 14.343], [2.862, 6.734, 13.49], [8.358, 1.677, 8.338], [8.595, 7.397, 7.631], [8.01, 4.345, 7.443], [4.031, 6.687, 10.138], [7.079, 8.586, 5.678], [3.175, 0.972, 10.468], [4.397, 6.359, 8.555], [4.321, 5.8, 7.058], [5.982, 7.188, 12.364], [2.497, 5.203, 13.892], [9.096, 8.467, 10.137], [0.26, 6.865, 16.355], [9.249, 5.288, 11.202], [0.946, 1.65, 8.32], [9.382, 7.274, 9.042], [2.76, 8.645, 8.089], [5.843, 1.204, 9.534], [1.878, 4.653, 11.09], [8.089, 6.135, 5.452], [7.242, 4.876, 6.099], [7.066, 8.066, 11.565], [4.332, 1.89, 9.719], [3.537, 4.509, 14.938], [6.336, 0.711, 5.196], [5.234, 6.177, 11.232], [3.8, 8.174, 10.7], [6.229, 2.314, 7.235], [2.224, 2.027, 15.243], [2.598, 4.3, 12.504], [0.662, 1.818, 6.709], [0.393, 9.435, 6.102], [3.767, 2.085, 8.17], [6.037, 2.273, 5.638], [2.039, 2.406, 6.133], [8.977, 3.139, 7.907], [6.831, 1.205, 8.236], [1.715, 0.424, 10.999], [0.237, 0.528, 5.803], [6.647, 10.227, 7.615], [4.456, 2.57, 5.497], [3.451, 2.866, 6.752], [8.67, 8.081, 11.656], [1.895, 8.942, 5.66], [0.053, 5.394, 15.69], [9.952, 2.892, 6.624], [6.951, 3.549, 5.126], [3.434, 4.455, 7.035], [9.718, 8.455, 5.509], [8.378, 7.651, 6.044], [1.93, 3.503, 9.946], [0.529, 1.535, 10.839], [3.227, 8.516, 6.515], [2.515, 9.463, 15.049], [8.088, 4.239, 11.602], [1.63, 10.466, 12.557], [3.613, 6.975, 6.188], [4.733, 3.17, 10.652], [2.65, 5.896, 10.44], [6.135, 9.835, 6.118], [8.928, 5.882, 9.708], [0.512, 7.299, 8.954], [9.866, 3.476, 9.226], [0.296, 9.447, 7.715], [5.799, 5.492, 6.492], [8.643, 9.251, 14.363], [1.368, 9.566, 10.152], [1.412, 0.135, 23.344], [5.247, 8.889, 22.865], [9.2, 6.868, 20.227], [0.043, 0.139, 24.817], [1.209, 3.604, 21.138], [9.249, 1.885, 24.444], [1.411, 7.135, 23.343], [9.249, 8.883, 24.447], [9.075, 3.72, 21.218], [0.85, 8.632, 19.069], [3.184, 1.635, 19.918], [8.516, 9.312, 20.497], [5.292, 7.138, 24.823], [7.75, 3.317, 19.549], [8.104, 0.135, 24.872], [5.233, 5.447, 20.69], [2.524, 1.885, 23.06], [10.329, 5.266, 20.618], [1.435, 5.441, 19.299], [7.829, 0.143, 14.387], [0.044, 7.138, 24.818], [8.103, 3.636, 24.871], [3.996, 8.884, 24.448], [6.66, 7.135, 23.349], [5.795, 2.122, 18.967], [10.496, 5.391, 22.86], [2.129, 0.158, 18.987], [7.772, 1.885, 23.061], [6.18, 8.43, 18.986], [9.684, 2.09, 16.29], [6.708, 8.65, 17.016], [1.411, 3.635, 23.343], [5.101, 8.823, 20.732], [8.103, 7.134, 24.874], [5.292, 0.137, 24.822], [7.772, 5.386, 23.06], [0.975, 2.206, 18.815], [4.962, 1.984, 20.786], [7.774, 8.884, 23.061], [5.292, 3.637, 24.823], [3.996, 5.384, 24.449], [8.733, 1.606, 19.675], [7.391, 3.392, 17.448], [3.996, 1.884, 24.45], [2.603, 3.741, 19.36], [6.566, 7.225, 21.166], [10.497, 8.889, 22.86], [5.246, 5.39, 22.866], [6.408, 3.527, 21.205], [0.043, 3.636, 24.816], [2.851, 3.636, 24.871], [8.577, 8.323, 17.921], [0.814, 0.172, 20.908], [10.316, 2.076, 20.695], [3.938, 3.844, 20.867], [6.661, 0.134, 23.35], [5.838, 0.161, 21.173], [3.988, 7.072, 20.936], [5.036, 8.956, 15.9], [2.852, 0.135, 24.872], [2.565, 7.181, 19.439], [10.496, 1.89, 22.858], [2.525, 8.885, 23.057], [3.486, 3.429, 17.57], [9.248, 5.385, 24.445], [6.66, 3.636, 23.349], [5.245, 1.89, 22.865], [10.424, 8.546, 17.209], [1.142, 7.128, 21.229], [2.85, 7.135, 24.87], [10.311, 8.754, 20.805], [2.524, 5.385, 23.059], [5.033, 2.064, 15.971], [5.284, 1.165, 17.529], [10.379, 3.081, 17.631], [7.787, 2.734, 15.508], [6.04, 3.892, 12.243], [3.997, 5.547, 18.968], [6.487, 2.33, 13.442], [9.919, 9.42, 15.362], [6.506, 4.426, 15.249], [3.107, 8.71, 12.778], [3.28, 9.286, 20.001], [3.758, 0.16, 17.638], [6.471, 6.594, 16.574], [1.005, 0.528, 14.968], [3.49, 3.015, 15.865], [7.762, 8.039, 15.015], [6.642, 0.183, 16.952], [5.545, 4.812, 17.32], [6.616, 6.08, 13.364], [6.608, 5.176, 19.215], [7.374, 6.109, 15.03], [7.78, 7.876, 19.794], [2.914, 7.894, 17.62], [9.583, 4.095, 18.892], [9.176, 9.071, 12.833], [5.612, 0.184, 14.371], [8.956, 5.218, 15.29], [3.427, 9.168, 16.561], [4.21, 0.24, 13.087], [1.095, 10.313, 17.2], [0.655, 4.298, 16.695], [9.201, 6.632, 12.136], [5.185, 8.299, 13.208]]}, "structure_after_r2SCAN": {"cell_angstrom": [10.5, 10.5, 30.0], "elements": "O O Si Si O O O O O Si O O O Si Si Si O O Si O Si O O Si O Si O Si O O O O O O O Si Si O Si O Si Si Si O O O Si Si O Si O O O O Si O O Si O O O O O O Si O O O O O Si O Hf O O O O Hf Hf Hf O O O O O Hf O Hf O Hf O O O O Hf Hf O O Hf O O O Hf Hf Hf O O O O Hf O O Hf O O Hf Hf O O O O O O O O Hf O Hf O O O O Hf O O O Hf Hf O Hf O O Hf O O Al Al Ce Ce O O O O Ce O O O Ce Al O O Ce O O Al Al O O O Ce O Al O O O O O", "tags": "010111000101001111101011001110110110000000100001010000011011101101010011221212221111212121112222121211121222112221121122122111121112122122211212111111111111111111111111111111111", "positions_angstrom": [[4.548, 9.423, 6.168], [0.308, 4.848, 11.366], [1.286, 8.733, 8.777], [0.662, 2.597, 9.58], [1.023, 5.201, 14.181], [3.016, 6.667, 13.441], [8.358, 1.677, 8.338], [8.595, 7.397, 7.631], [8.01, 4.345, 7.443], [4.01, 6.702, 10.098], [7.079, 8.586, 5.678], [3.156, 1.003, 10.448], [4.397, 6.359, 8.555], [4.321, 5.8, 7.058], [5.964, 7.215, 12.232], [2.587, 5.158, 13.796], [9.098, 8.501, 10.044], [0.293, 6.756, 16.197], [9.262, 5.313, 11.213], [0.946, 1.65, 8.32], [9.389, 7.262, 9.019], [2.76, 8.645, 8.089], [5.837, 1.198, 9.534], [1.882, 4.673, 11.042], [8.089, 6.135, 5.452], [7.242, 4.876, 6.099], [7.052, 8.066, 11.416], [4.335, 1.897, 9.707], [3.622, 4.439, 14.842], [6.336, 0.711, 5.196], [5.203, 6.176, 11.16], [3.809, 8.205, 10.611], [6.229, 2.314, 7.235], [2.202, 2.028, 14.868], [2.666, 4.264, 12.408], [0.662, 1.818, 6.709], [0.393, 9.435, 6.102], [3.767, 2.085, 8.17], [6.037, 2.273, 5.638], [2.039, 2.406, 6.133], [8.977, 3.139, 7.907], [6.831, 1.205, 8.236], [1.702, 0.455, 10.971], [0.237, 0.528, 5.803], [6.647, 10.227, 7.615], [4.456, 2.57, 5.497], [3.451, 2.866, 6.752], [8.652, 8.114, 11.541], [1.895, 8.942, 5.66], [0.09, 5.305, 15.505], [9.952, 2.892, 6.624], [6.951, 3.549, 5.126], [3.434, 4.455, 7.035], [9.718, 8.455, 5.509], [8.378, 7.651, 6.044], [1.928, 3.548, 9.881], [0.527, 1.574, 10.82], [3.227, 8.516, 6.515], [2.512, 9.391, 14.835], [8.131, 4.258, 11.664], [1.572, 10.471, 12.514], [3.613, 6.975, 6.188], [4.736, 3.186, 10.621], [2.607, 5.967, 10.436], [6.135, 9.835, 6.118], [8.924, 5.886, 9.713], [0.512, 7.299, 8.954], [9.862, 3.492, 9.219], [0.296, 9.447, 7.715], [5.799, 5.492, 6.492], [8.638, 9.266, 14.194], [1.376, 9.573, 10.15], [1.314, -0.04, 23.046], [5.148, 8.715, 22.567], [9.13, 6.72, 19.961], [-0.055, -0.036, 24.519], [1.131, 3.438, 20.844], [9.151, 1.71, 24.146], [1.313, 6.96, 23.045], [9.151, 8.709, 24.149], [9.011, 3.542, 20.877], [0.815, 8.49, 18.811], [3.126, 1.48, 19.659], [8.448, 9.161, 20.213], [5.194, 6.963, 24.525], [7.681, 3.158, 19.226], [8.005, -0.04, 24.575], [5.169, 5.281, 20.384], [2.425, 1.71, 22.762], [10.262, 5.11, 20.315], [1.378, 5.276, 19.016], [7.874, 0.183, 14.257], [-0.054, 6.963, 24.52], [8.005, 3.461, 24.573], [3.898, 8.709, 24.15], [6.562, 6.961, 23.051], [5.777, 1.926, 18.703], [10.398, 5.216, 22.562], [2.101, -0.004, 18.749], [7.673, 1.711, 22.763], [6.129, 8.269, 18.702], [9.698, 1.986, 16.013], [6.7, 8.544, 16.765], [1.313, 3.461, 23.046], [5.049, 8.661, 20.448], [8.005, 6.96, 24.576], [5.194, -0.038, 24.524], [7.674, 5.212, 22.762], [0.921, 2.106, 18.544], [4.911, 1.822, 20.5], [7.676, 8.71, 22.763], [5.194, 3.462, 24.525], [3.897, 5.21, 24.151], [8.735, 1.48, 19.268], [7.249, 3.239, 17.117], [3.898, 1.709, 24.152], [2.543, 3.576, 19.076], [6.5, 7.051, 20.866], [10.399, 8.715, 22.563], [5.147, 5.215, 22.568], [6.348, 3.358, 20.9], [-0.055, 3.462, 24.518], [2.753, 3.461, 24.573], [8.554, 8.179, 17.671], [0.758, 0.007, 20.628], [10.254, 1.904, 20.41], [3.881, 3.689, 20.564], [6.563, -0.04, 23.052], [5.782, -0.008, 20.884], [3.929, 6.903, 20.634], [5.019, 8.795, 15.678], [2.753, -0.04, 24.574], [2.506, 7.016, 19.158], [10.398, 1.715, 22.56], [2.427, 8.711, 22.759], [3.5, 3.206, 17.33], [9.15, 5.21, 24.148], [6.562, 3.461, 23.051], [5.147, 1.716, 22.567], [10.396, 8.445, 16.983], [1.067, 6.951, 20.931], [2.752, 6.96, 24.572], [10.233, 8.586, 20.526], [2.426, 5.211, 22.761], [5.016, 1.908, 15.678], [5.258, 1.03, 17.253], [10.33, 2.98, 17.376], [7.771, 2.558, 15.219], [6.027, 3.902, 12.244], [3.942, 5.393, 18.646], [6.443, 2.176, 13.226], [9.945, 9.319, 15.147], [6.552, 4.31, 14.851], [3.04, 8.659, 12.652], [3.24, 9.126, 19.725], [3.737, 0.03, 17.37], [6.513, 6.46, 16.306], [0.976, 0.496, 14.804], [3.487, 2.855, 15.623], [7.74, 8.043, 14.789], [6.622, 0.059, 16.682], [5.474, 4.728, 16.989], [6.63, 6.114, 13.202], [6.533, 5.012, 18.894], [7.438, 6.013, 14.804], [7.721, 7.722, 19.511], [2.864, 7.77, 17.356], [9.464, 4.03, 18.538], [9.148, 9.163, 12.657], [5.586, 0.048, 14.119], [9.01, 5.165, 15.067], [3.424, 9.032, 16.322], [4.151, 0.189, 12.891], [1.063, 10.223, 16.969], [0.68, 4.163, 16.462], [9.221, 6.698, 12.096], [5.173, 8.329, 13.062]]}, "run_times": ["melt and quench of 2 cells with the learned potential PET-MAD, 64 runs (177 atoms): 2,208 to 4,843 s each on 4 vCPUs (AMD EPYC, Intel Xeon).", "r²SCAN relaxation, 127 runs (177 atoms): 506 to 12,526 s each on 16 vCPUs (AMD EPYC, Intel Xeon).", "HSE06 single point, 4 runs (177 atoms): 598 to 713 s each on 16 vCPUs (AMD EPYC).", "r²SCAN relaxation, with no result as it passed its time limit: 21,604 s on 16 vCPUs (AMD EPYC)."]}